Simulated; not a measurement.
{"formula": "CuAuO2", "space_group": "I4_122", "property": "electric field gradients and quadrupole couplings", "method": {"name": "r²SCAN", "program": "dft", "known_error": "These runs use the DFT code's usual PAW data, as the ground state did."}, "notes": ["The gradients are for atoms at rest. Vzz is the tensor's principal value of largest size. A coupling is the size of eQVzz/h, for the isotope's tabulated quadrupole moment Q (Stone, IAEA, INDC(NDS)-0833, 2021).", "Spin–orbit coupling is left out, which can move the gradients at and beside Au. In our tests it moved some heavy elements' by next to nothing, and Bi's in Bi₂Se₃ by over half.", "The gradients are those of the magnetic state, whose order, uneven filling of the orbitals or slight distortion can give a site a gradient or an asymmetry that the structure's symmetry forbids. Where it makes a site's atoms differ, the largest is given. An NQR line leaves out the hyperfine field of that order, which would split it.", "The remaining notes are on the crystal's structure and ground state.", "r²SCAN binds monovalent Cu in oxides too weakly against divalent Cu and the metal, by about 0.1 eV for each Cu atom in our test against measurement. So it makes Cu₂O unstable against CuO and Cu, though the real one is stable.", "Without a U, r²SCAN can turn an insulating oxide or halide with moments into a metal.", "r²SCAN can give a metal moments that are too large, or that the real one lacks, and can choose the wrong order."], "caution": "Some of these results are doubtful; see the notes after them.", "values": {"sites": {"Cu": {"Vzz_1e21_V_per_m2": 2.89, "asymmetry": 0.23, "isotope": "63Cu", "quadrupole_coupling_size_MHz": 15.3, "highest_NQR_line_MHz": 7.74}, "Au": {"Vzz_1e21_V_per_m2": 25.6, "asymmetry": 0.4, "Vzz_axis": "at right angles to c", "isotope": "197Au", "quadrupole_coupling_size_MHz": 338, "highest_NQR_line_MHz": 173}, "O": {"Vzz_1e21_V_per_m2": -5.2, "asymmetry": 0.55, "isotope": "17O", "quadrupole_coupling_size_MHz": 3.22, "highest_NQR_line_MHz": 0.916}}}, "structure": {"cell": {"a": 4.386, "c": 10.628}, "sites": [["Cu", "4a", 0, 0, 0], ["Au", "4b", 0, 0, 0.5], ["O", "8f", 0.2273, 0.25, 0.125]], "relaxed_in": "r²SCAN", "starting_structure": "a calculated one from the Alexandria database"}, "ground_state": {"method": "r²SCAN", "program": "dft", "energy_above_hull_meV_per_atom": 152, "magnetic_order": "ferrimagnetic", "kind_of_order_is_decided_in_this_method": false}, "notes_on_the_results": {"notes": ["By Löwdin's projections in the DFT code, Au's d orbitals hold 9.23 electrons, and dxy + dx²−y² − (dxz + dyz)/2 − dz² is −0.44, with z along the axis of Vzz. These counts move charge from anions to cations, so they compare only between sites with like neighbours, and to about 0.03 electron. A positive imbalance makes Vzz more positive, but uneven p orbitals, which aren't counted, often outweigh it.", "The gradient at Au is less sure than the known error says. Those of linear gold(I) were 11 to 38% too small, and those of square-planar gold(III) up to 1.9 mm/s off, most of all where the measured one is near zero.", "At Cu and O, a coarser mesh of k-points may change the gradient by up to a quarter, or by 0.04 × 10²¹ V/m² where it is small.", "The remaining notes are on the crystal's structure and ground state.", "The crystal lies 152 meV per atom above another structure of this formula, one built by analogy with a form of AgCuO₂, in space group P6_3/mmc."]}, "run_times": {"this_property": ["r²SCAN single point with electric field gradients (8 atoms, 4,000 k-points, spin-polarised): 1.8 min on 16 vCPUs (Intel Xeon).", "r²SCAN single point with electric field gradients on a coarser k-mesh as a check (8 atoms, 1,944 k-points, spin-polarised): 2.5 min on 4 vCPUs (Intel Xeon).", "r²SCAN single point (8 atoms, 1,024 k-points, spin-polarised): 1.7 min on 4 vCPUs (Intel Xeon).", "Together these used 45 vCPU-minutes."]}}